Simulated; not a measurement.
{"property": "capture of carriers at a defect's level", "host": "α-Al₂O₃", "formula": "Al2O3", "space_group": "R-3c", "defect": "Ga on a site of Al next to N on a site of O", "symbol": "Ga_Al–N_O", "level": "(+3/+2)", "series": ["Capture at the levels of Ga_Al–N_O in α-Al₂O₃", "Capture at the (+3/+2) level of Ga_Al in α-Al₂O₃, alone and with a neighbouring defect", "Capture at the (+3/+2) level of N_O in α-Al₂O₃, alone and with a neighbouring defect"], "method": "Every value is calculated by DFT, and not measured, in our plane-wave PAW DFT code. Each is under its method's name: the screened hybrid HSE06; DD-r²SCAN, which is r²SCAN with a share of 1/ε∞ = 0.322 of unscreened exact exchange; the middle-range hybrid HISS; or plain r²SCAN, whose gap is too narrow. The cell has 190 sites, on r²SCAN's lattice, with one mean-value k-point and smooth cutoffs centred on 510 eV (HSE06 and HISS) and 540 eV (DD-r²SCAN and r²SCAN). Each charge's start came from a search of many sites, shapes and spins in r²SCAN and HSE06, on an earlier build. HSE06 relaxed those starts. To find two states that a downhill path joins, one charge's structure is then given the other charge and relaxed. Each method relaxed both states at those spins, and followed each along the line through the minima, with closed shells kept unpolarised. Lower electronic states were searched for at both minima's structures, and not at the other points. The points take a looser SCF tolerance than the default, which moved a test's energy by under 0.2 meV. Where the carrier leaves its orbital on the defect, the difference of the two curves is extended as a straight line. Levels have Kumagai and Oba's correction (Phys. Rev. B 89, 195205), and count from that method's own band edges. The ions beyond the cell are added, as a second vibration that a point charge displaces, to the relaxation energies, Huang–Rhys factors, light, barriers and cross-sections. Cross-sections follow Alkauskas, Yan and Van de Walle (Phys. Rev. B 90, 075202), on each method's anharmonic curves. All take HSE06's electron–phonon coupling with the bands within 26 meV of the edge, uncorrected for the cell's charge, and a point charge's Sommerfeld factor at HSE06's harmonic mean mass. That analysis is by our own code. There is no spin–orbit coupling, dispersion term, vibrational entropy or narrowing of the gap by vibrations.", "lab_check": {"result": "This kind missed most of the marks that were set before it was compared with measurements. Only its levels passed. The figures are HSE06's, mostly for Si, Ge and GaN, and no gate oxide or silicon nitride was checked.", "levels": "Passed in HSE06 and DD-r²SCAN, and missed in the other two. 55 of 57 were found, and missed by 0.13 eV on average (10% of the gap), and by up to 0.67. DD-r²SCAN's missed by 0.13, HISS's by 0.18 and r²SCAN's by 0.28. Differences within a host missed by 0.14 eV, which is 90% of their mean size, though those over 0.2 eV had the right sign in 93% of pairs. The only three in oxides (Ga₂O₃ and ZnO) were all about 0.4 eV too shallow (34 to 71% of their depth). HSE06's gaps of GaN and AlN are 8% too narrow, and the other hybrids' 5 to 16% too wide. Oxides' gaps may be further off.", "relaxation_energies": "Missed. 20 were too large by 0.17 eV on average (53% of the measured mean), as an offset and not a factor, and the other hybrids' were larger still. In GaN about 0.07 eV of that comes from how the measured ones are defined. Changes within a host were good to 28%, and those over 0.1 eV had the right sign in 96% of pairs. Ten phonon energies were 37% too low, largely as they leave out the ions beyond the cell.", "light": "Missed. All 16 energies were too low, by 0.45 eV on average (17%; DD-r²SCAN's missed by 12% and HISS's by 11%) and by up to 1.3 in ZnO, though changes over 0.2 eV within a host all had the right sign. Ten widths in GaN were within 11% on average, but their order was unreliable.", "cross_sections": "Missed badly. 30 of 44 got a value. The 16 that release under three times their relaxation energy were off by a median factor of 10, and by up to 10⁵. The other 14 were off by a median factor of about 6,000, and by up to 10¹⁰ or more, nearly all too low, as were all 7 at attractive centres.", "barriers": "Missed. The cross-sections' own had a value for only 11, which missed by 0.02 eV on average, or as much as their size. Of the 16 classical barriers on the curves, 8 were under 0.1 eV, and the rest were 0.12 to 2.3 eV. So a high barrier or a small cross-section here doesn't show that the real capture is slow."}, "known_error": "A random sample, of 69 levels of 25 defects, was repeated in HSE06 in a cell about twice as large, at one k-point. In gaps over 2 eV the levels moved by 0.3% of the gap on average, the relaxation energies by 1.5% of their mean and the barriers by 5% of theirs. In narrower gaps those were 1.3%, 7% and 27%, the last mostly in a few cases. Cross-sections typically moved under twofold, but at worst by over 10⁵ (in Ge). By the later, fuller set of those repeats, about one in nine distances between the minima, and one in seven Huang–Rhys factors, moved by 10% or more. Searching 26 crossings in all coordinates changed their barriers by about 20% of their mean, and lowered 5 by over 0.1 eV. In a small cell, VASP's HSE06 repeated 172 sums of the two relaxation energies to 0.3% of their mean in the wider gaps, and to 0.5% in the narrower. In one more it ended in another electronic state, and was 55% higher. A barrier that rests on an extended curve is rough. Searching 61 defects again, with three times the random moves, found a lower state at 7 of their 183 stable charges (4%).", "definitions": "Q is the mass-weighted distance along the straight line from the higher charge's minimum (x = 0) to the lower's (x = 1). A charge's relaxation energy is its energy at the other's structure above its own minimum. Its phonon energy is from the cell's curvature along Q about that minimum, and its Huang–Rhys factor counts the phonons in its relaxation. A barrier on the curves is the least classical energy at which the two states meet, with the carrier at its band's edge. Tunnelling or a crossing off the line can make a real activation energy far lower, and a repulsive centre's field adds to it. Marcus's is (released − λ)²/4λ, for the mean relaxation energy λ, where the two are within twofold. A capture is inverted if it releases more than the final charge's relaxation energy. Light's energies are vertical ones, between the level and that band's edge. They're given where they lie in the gap and both charges keep the carrier on the defect, and don't show that it glows. A width is at half height, for a Gaussian. It takes one vibration along the line for all those in the cell, and so is narrower than they would give wherever soft and stiff ones both take part. A cross-section is for direct capture by many phonons alone, into one final structure, and is the coefficient over √(3kT/m), with the density-of-states mass. It leaves out capture through excited or hydrogen-like states, other vibrations, Auger capture and light, so a real one can be far larger. The carrier is taken to be in its band, though many oxides trap holes by themselves. A host's atom between the sites, with an empty site beside it, has sometimes just swung aside by about 1 Å, with its bonds whole. A small v is a vacancy.", "notes_with_values_in_HSE06_unless_they_name_another_method": ["Some of these results are doubtful; see the notes after them."], "band_gap_eV": {"HSE06": 8.11, "DD-r²SCAN": 10.15, "HISS": 9.45, "r²SCAN": 7.15}, "level_above_valence_band_eV": {"HSE06": 0.99, "DD-r²SCAN": 1.79, "HISS": 1.53, "r²SCAN": -0.05}, "distance_between_the_minima_u½Å": {"HSE06": 3.49, "DD-r²SCAN": 3.52, "HISS": 3.57, "r²SCAN": 3.35}, "longest_move_of_an_atom_Å": {"HSE06": 0.54, "DD-r²SCAN": 0.54, "HISS": 0.55, "r²SCAN": 0.53}, "part_of_each_relaxation_energy_from_ions_beyond_the_cell_eV": 0.39, "states": [{"charge": 3, "net_spin_μB": 0, "structure_in_HSE06": "One N lies between the sites, with 2 O at 1.45 to 1.47 Å and 3 Al at 2.09 to 2.29 Å. One Ga lies on a 6-fold site of Al, with 5 O at 1.81 to 2.12 Å. A 4-fold site of O is empty, 1.12 Å from the N and 2.17 Å from the Ga. Those two atoms are 3.20 Å apart. Of the host's other atoms, these have drawn apart: O–Al from 1.97 to 2.77 Å.", "relaxation_is_a_rough_one_from_an_extended_curve_in": "r²SCAN", "relaxation_energy_eV": {"HSE06": 2.42, "DD-r²SCAN": 2.83, "HISS": 2.94, "r²SCAN": 1.64}, "phonon_energy_meV": {"HSE06": 84, "DD-r²SCAN": 87, "HISS": 91, "r²SCAN": 75}, "Huang_Rhys_factor": {"HSE06": 28.0, "DD-r²SCAN": 32.0, "HISS": 31.0, "r²SCAN": 20.0}}, {"charge": 2, "net_spin_μB": 1, "structure_in_HSE06": "One N lies 0.65 Å from a 4-fold site of O, with 1 O at 1.43 Å and 3 Al at 1.96 to 2.11 Å. One Ga lies on a 6-fold site of Al, with 5 O at 1.82 to 2.13 Å. Those two atoms are 2.64 Å apart. Of the host's other atoms, these have drawn apart: O–Al from 1.97 to 2.88 Å.", "relaxation_energy_eV": {"HSE06": 5.04, "DD-r²SCAN": 5.5, "HISS": 5.58, "r²SCAN": 4.82}, "phonon_energy_meV": {"HSE06": 50, "DD-r²SCAN": 53, "HISS": 53, "r²SCAN": 50}, "Huang_Rhys_factor": {"HSE06": 96.0, "DD-r²SCAN": 100.0, "HISS": 100.0, "r²SCAN": 93.0}}], "electron_capture": {"reaction": "Ga_Al–N_O(+3) + e⁻ → Ga_Al–N_O(+2)", "centre": "attractive", "energy_released_eV": {"HSE06": 7.13, "DD-r²SCAN": 8.36, "HISS": 7.92, "r²SCAN": 7.2}, "barrier_rests_on_an_extended_curve_in": "HSE06, DD-r²SCAN, HISS and r²SCAN", "barrier_on_the_curves_eV": {"HSE06": "0.4 to 1.4, by where the extension begins", "DD-r²SCAN": "0.7 to 2.5, by where the extension begins", "HISS": "0.4 to 1.7, by where the extension begins", "r²SCAN": 0.58}, "Marcus's_barrier_eV": {"DD-r²SCAN": 1.06, "HISS": 0.79}, "emitted_light_eV": {"HSE06": 2.08, "DD-r²SCAN": 2.86, "HISS": 2.34, "r²SCAN": 2.39}, "its_width_at_0_K_eV": {"r²SCAN": 1.17}, "doubts_on_the_cross_section": "The coupling was taken at a minimum beyond the stretch over which the curves follow one orbital, so it may be another orbital's. An attractive centre often captures much faster through its hydrogen-like states.", "direct_multiphonon_cross_section_at_300_K_cm²": {"r²SCAN": 3.9e-16}, "in_HSE06": {"coupling_eV_per_u½Å": 0.74, "coupling_taken_at": "Ga_Al–N_O(+3)", "Sommerfeld_factor_at_300_K": 30.0}}, "hole_capture": {"reaction": "Ga_Al–N_O(+2) + h⁺ → Ga_Al–N_O(+3)", "centre": "repulsive", "energy_released_eV": {"HSE06": 0.99, "DD-r²SCAN": 1.79, "HISS": 1.53, "r²SCAN": -0.05}, "barrier_on_the_curves_eV": {"HSE06": 0.52, "DD-r²SCAN": 0.26, "HISS": 0.43, "r²SCAN": 0.88}, "Marcus's_barrier_eV": {"DD-r²SCAN": 0.34, "HISS": 0.44}, "absorbed_light_that_frees_the_carrier_eV": {"HSE06": 6.03, "DD-r²SCAN": 7.29, "HISS": 7.1, "r²SCAN": 4.76}, "doubts_on_the_cross_section": "The coupling was taken at a minimum beyond the stretch over which the curves follow one orbital, so it may be another orbital's. A point charge overstates the repulsion of so heavy or weakly screened a carrier.", "direct_multiphonon_cross_section_at_300_K_cm²": {"HSE06": "under 1e-24", "DD-r²SCAN": 1.7e-23, "HISS": "under 1e-24", "r²SCAN": "under 1e-24"}, "in_HSE06": {"coupling_eV_per_u½Å": 0.018, "coupling_taken_at": "Ga_Al–N_O(+3)", "Sommerfeld_factor_at_300_K": 5.9e-06}}, "agreement_between_methods": {"the_level_lies": {"in the gap's lower half": "HSE06, DD-r²SCAN and HISS", "outside the gap": "r²SCAN"}, "the_electron's_capture_is": {"inverted": "HSE06, DD-r²SCAN, HISS and r²SCAN"}, "the_hole's_capture_is": {"not inverted": "HSE06, DD-r²SCAN, HISS and r²SCAN"}, "range_of_λ_among_the_hybrids_as_percent_of_its_mean": 13}, "atoms_in_HSE06": {"orbital_that_takes_the_carrier": "By Löwdin's projections at x = 0.4 and one k-point, which can make like atoms differ, it has 52% on N1 (mostly p) and 30% on O2 (mostly p), and 0% on the half of the atoms that is furthest from the defect.", "bonds_and_near_distances_that_change_most_Å_from_+3_to_+2": ["O2–N1 1.474 → 2.407", "Al6–O2 2.460 → 2.004", "Al3–N1 2.286 → 2.072", "Al1–N1 2.098 → 1.963", "Al5–O2 1.983 → 1.857", "Al4–O8 1.845 → 1.956"], "columns": "atom | place at x = 0, in Å from the defect's middle | move to x = 1, in Å | moments at x = 0 and 1, in μB | Bader charges likewise", "nearest_atoms": ["N1 | 0.18 -0.90 1.09 | -0.14 0.34 -0.39 | 0.00 0.63 | -0.45 -0.78", "Ga1 | -0.49 1.12 -1.30 | -0.02 -0.01 0.02 | 0.00 0.01 | 2.00 2.01", "O1 | -0.88 -0.46 1.98 | 0.03 -0.01 -0.16 | 0.00 0.09 | -1.10 -1.08", "O2 | 1.00 -1.61 2.08 | 0.32 -0.02 0.35 | 0.00 0.07 | -1.12 -1.68", "O3 | -1.39 2.53 -1.99 | -0.01 0.00 -0.01 | 0.00 0.00 | -1.59 -1.60", "O4 | 1.27 1.12 -1.90 | -0.02 0.00 0.00 | 0.00 0.00 | -1.58 -1.58", "O5 | -1.16 -0.52 -1.89 | -0.03 0.01 -0.05 | 0.00 0.01 | -1.59 -1.59", "O6 | -1.78 1.03 0.23 | -0.06 0.05 -0.02 | 0.00 0.05 | -1.62 -1.60", "Al1 | -0.47 -1.91 -0.63 | -0.03 0.05 -0.04 | 0.00 0.02 | 2.58 2.58", "Al2 | 2.16 -0.27 1.13 | -0.09 -0.07 0.06 | 0.00 0.02 | 2.57 2.58", "Al3 | -0.32 1.27 1.58 | 0.03 0.02 -0.02 | 0.00 0.02 | 2.58 2.58", "O7 | 0.36 2.29 0.24 | -0.02 0.05 -0.01 | 0.00 0.01 | -1.66 -1.66", "Al4 | -0.46 -1.81 3.35 | 0.15 0.01 -0.09 | 0.00 0.01 | 2.59 2.59", "Al5 | 1.98 -3.20 1.43 | 0.00 0.08 0.11 | 0.00 0.00 | 2.59 2.59", "Al6 | 2.01 -0.20 3.83 | -0.01 -0.11 -0.06 | 0.00 0.00 | 2.58 2.59", "O8 | -1.89 -1.65 4.52 | 0.04 -0.01 -0.04 | 0.00 0.00 | -1.72 -1.72"]}, "curves_in_HSE06": {"columns": "x | Q in u½Å | the cell's energy in eV above its own minimum, of Ga_Al–N_O(+3) | of Ga_Al–N_O(+2). Brackets mark a point that the curve leaves out, as one charge's electrons are changing their state there or before it, and a dash one that wasn't obtained.", "points": ["-0.37 | -1.31 | 2.674 | –", "-0.30 | -1.04 | 1.454 | –", "-0.21 | -0.75 | 0.625 | –", "-0.16 | -0.56 | 0.313 | (5.501)", "0.00 | 0.00 | 0.000 | (4.649)", "0.20 | 0.70 | 0.262 | 2.788", "0.40 | 1.39 | 0.764 | 1.406", "0.60 | 2.09 | 1.269 | 0.586", "0.80 | 2.79 | 1.680 | 0.144", "1.00 | 3.49 | 2.022 | 0.000", "1.20 | 4.17 | (2.394) | 0.146", "1.40 | 4.87 | (2.928) | 0.610", "1.60 | 5.57 | (3.727) | 1.411", "1.80 | 6.28 | (4.907) | 2.619"]}, "repeats": {"HSE06_in_80_sites_at_one_k_point": {"level_above_valence_band_eV": 1.11, "distance_u½Å": 3.45, "relaxation_energies_eV": [2.47, 5.1], "barriers_eV": {"electron": "0.3 to 1.2, by where the extension begins", "hole": 0.45}}, "HSE06_in_380_sites_at_one_k_point": {"level_above_valence_band_eV": 1.01, "distance_u½Å": 3.52, "relaxation_energies_eV": [2.33, 5.04], "barriers_eV": {"electron": "0.4 to 1.5, by where the extension begins", "hole": 0.5}, "cross_sections_at_300_K_cm²": {"hole": "under 1e-24"}}}, "host_crystal": {"primitive_cell_Å": ["-4.7596 0.0000 0.0000", "2.3798 -4.1219 0.0000", "-2.3798 1.3740 4.3321"], "supercell_matrix": [[-2, -3, -1], [0, 2, -1], [3, 0, -1]], "nearest_image_Å": 12.7, "means_over_directions_in_r²SCAN": {"optical_permittivity": 3.1, "static_permittivity": 10.1, "mean_longitudinal_optical_phonon_meV": 108}, "masses_of_one_band_and_valley_in_HSE06": {"electron": {"density_of_states": 0.38, "harmonic_mean": 0.38}, "hole": {"density_of_states": 2.1, "harmonic_mean": 0.9}}}, "notes_on_the_results": {"notes_with_values_in_HSE06_unless_they_name_another_method": ["In Ga_Al–N_O(+3), N has left its site.", "At the other charge's structure Ga_Al–N_O(+3) has a lower electronic state than the one whose values are given: by 0.32 eV in HSE06 (net spin 2 μB), 0.54 eV in DD-r²SCAN (net spin 2 μB) and 0.43 eV in HISS (net spin 2 μB).", "In HSE06 the range of the electron's barrier includes an extension from a point at which two orbitals seem to mix, which tends to be too high.", "In HSE06, DD-r²SCAN and HISS the carrier changes its orbital on the defect between the minima. The curves keep to one orbital, so barriers beyond that change are less sure.", "In r²SCAN the level lies outside the gap, so one of the two charges would give up its carrier to a band."]}, "run_times": ["HSE06 relaxation and search for lower electronic states in our DFT code, 3 runs (190 atoms): 21 to 43 s each on one H100.", "HSE06 in our DFT code: both charges' relaxations, the points of both curves, and the searches for lower electronic states, 3 runs (80 to 380 atoms): 108 to 505 s each on one H100.", "HSE06 relaxation of the perfect supercell, and band edges in the primitive cell, in our DFT code, 3 runs (80 to 380 atoms): 9 to 22 s each on one H200.", "HSE06 electron–phonon couplings with the band edges in our DFT code, 2 runs (190 to 380 atoms): 62 to 160 s each on one H100.", "DD-r²SCAN in our DFT code: both charges' relaxations, the points of both curves, and the searches for lower electronic states (190 atoms): 230 s on one H100.", "DD-r²SCAN relaxation of the perfect supercell, and band edges in the primitive cell, in our DFT code (190 atoms): 14 s on one H200.", "HISS in our DFT code: both charges' relaxations, the points of both curves, and the searches for lower electronic states (190 atoms): 359 s on one H100.", "HISS relaxation of the perfect supercell, and band edges in the primitive cell, in our DFT code (190 atoms): 28 s on one H200.", "r²SCAN in our DFT code: both charges' relaxations, the points of both curves, and the searches for lower electronic states (190 atoms): 1,140 s on 32 vCPUs (AMD EPYC 9755).", "r²SCAN relaxation of the perfect supercell, and band edges in the primitive cell, in our DFT code (190 atoms): 12 s on 32 vCPUs (AMD EPYC).", "two points in the RPA on HSE06's orbitals in our DFT code, in the small cell, 2 runs (80 atoms): 76 to 125 s each on one H100."]}